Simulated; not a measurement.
{"formula": "K2PaSe3", "space_group": "C2/m", "property": "magnetic ordering temperature, exchange couplings and magnons", "method": {"name": "r²SCAN linear response, with a classical Monte Carlo", "program": "The DFT code and UppASD 6.0.2", "known_error": "Our tests had too few crystals with such spins to give its error."}, "notes": ["The spins are turned slightly, with all the electrons free to relax, and the energy is mapped on E = −Σ J e·e over pairs of unit vectors, so a positive J favours parallel spins.", "The response is on a k-mesh of 84 points, with 132 empty bands and a smearing of 0.05 eV.", "The Curie–Weiss temperature is much rougher than an ordering temperature, and can have the wrong sign where couplings compete.", "With the same couplings, quantum spins S would have mean-field and Curie–Weiss temperatures (S + 1)/S times as large as these classical ones.", "The remaining notes are on the crystal's structure and ground state.", "Few compounds of Pa have been made, so a missing competing phase is likelier than usual.", "A partly filled 5f shell has several states in r²SCAN, and a calculation can end in one that is up to 0.1 eV per atom above the lowest, with another gap and another ranking of the magnetic orders.", "r²SCAN puts the filled 5f levels of protactinium too high and the empty ones too low, so the real gap may be much wider than r²SCAN's.", "With spin–orbit coupling a gap in r²SCAN+rVV10 is usually too narrow, so it needn't be nearer the real one than the gap without.", "r²SCAN+rVV10 can choose the wrong magnetic order, or give one to a crystal that really has none."], "caution": "Some of these results are doubtful; see the notes after them.", "values": {"neel_temperature_K": null}, "structure": {"cell": {"a": 7.573, "b": 13.102, "c": 7.931, "beta": 108.7}, "sites": [["K", "2a", 0, 0, 0], ["K", "2d", 0, 0.5, 0.5], ["K", "4g", 0, 0.3448, 0], ["Pa", "4h", 0, 0.1679, 0.5], ["Se", "4i", 0.2048, 0, 0.7111], ["Se", "8j", 0.2434, 0.1839, 0.2851]], "relaxed_in": "r²SCAN+rVV10", "starting_structure": "a calculated one from the Alexandria database"}, "ground_state": {"method": "r²SCAN+rVV10", "program": "dft", "energy_above_hull_meV_per_atom": 0, "magnetic_order": "antiferromagnetic"}, "notes_on_the_results": {"notes": ["Because of the f moments of Pa, none of the figures below is given as a value.", "In this calculation it is an insulator. Its spins are Pa 1.01 μB, with what they induce around them. Spin–orbit coupling is left out, and the functional describes the f moments of Pa badly, so what follows may be far from the truth.", "The chief couplings in meV, each with the first atom's number of such neighbours and how their spins lie: Pa–Pa −1.24 (2 at 4.36 Å, opposed), −1.21 (1 at 4.40 Å, opposed), +0.02 (6 at 7.57 Å, parallel), +0.03 (2 at 7.93 Å, parallel).", "All of one atom's couplings add up to: Pa +3.80 meV. In such a sum each counts as positive where it favours this order. The model fades them out between 7 and 14 Å, and each sum is of the faded ones, though the chief couplings are given whole. In the model, parallel spins lie 3.7 meV per spin above this order, with the structure held.", "This order isn't quite stable in the model, but cooling it in UppASD finds nothing that is lower by a thousandth of its energy.", "In a classical Monte Carlo (UppASD) it orders at 5.9 K, against 15 K in mean field. In one direction its order has next to no stiffness, since its layers or chains are hardly coupled or since couplings cancel, and a lone layer or chain of such spins never quite orders. So the Monte Carlo's figure is only an estimate: the temperature at which the order spreads across the finite sample that was simulated, or across one of its layers. Whether and where the real crystal orders would depend on its anisotropy and on quantum fluctuations, which are left out. The Curie–Weiss temperature is −14 K for these classical spins.", "Magnons, by UppASD's linear spin-wave theory without anisotropy: their band is 7.8 meV wide, and long waves travel at 3.6 km/s in the fastest direction. The long waves' speed in the slowest direction couldn't be settled.", "In our tests this response put near neighbours' couplings up to about 4 meV too far in favour of the order that it started from. With couplings as weak as these, that can decide whether the order is stable, and raise its temperature and its magnons' energies and speeds.", "The remaining notes are on the crystal's structure and ground state.", "The ground state's moments on protactinium are the spins alone, without the orbital moments that spin–orbit coupling brings. The real moments on protactinium, and their order, may be quite different, or they may vanish."]}, "run_times": {"this_property": ["r²SCAN single point (12 atoms, 36 k-points, spin-polarised, light settings): 47 s on 4 vCPUs (Intel Xeon).", "r²SCAN single point with exchange couplings (12 atoms, 84 k-points, spin-polarised): 7.5 min on 32 vCPUs (Intel Xeon).", "UppASD, classical Heisenberg Monte Carlo temperature scan with the model's ground state and spin waves (2 spins and 60 couplings per cell, supercells of some thousands of spins): 42 s on 16 vCPUs (Intel Xeon).", "Together these used 4.2 vCPU-hours."]}}